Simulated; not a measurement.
{"formula": "C4H3ClO4", "space_group": "P2_1/c", "property": "relaxed structure and formation energy", "method": {"name": "r²SCAN+rVV10", "program": "dft", "known_error": "On molecular and organic crystals with hydrogen in our tests, none with a Hubbard U, it put 14 formation energies 0.1 eV per atom below their measured enthalpies, and made volumes 5% too small, on average. Its competing phases and elements may have used any of our builds. Put on one zero, their energies agreed within 0.13 meV per atom in nine of ten, but about one magnetic run in fifty ended in another state."}, "notes": ["The hull is built from a list of measured and predicted phases of these elements, in the same method. Most of those were relaxed by a learned potential and then loosely by DFT, which in a few left the potential's cell as it was.", "The formation energy leaves out zero-point energy, which matters with so much hydrogen.", "The cohesive energy is relative to free atoms, and not to free molecules.", "An organic compound can lie far above the hull and still keep, since its bonds change only over high barriers.", "The groups are judged by their atoms' distances, and leave out bonds to metals.", "A label such as C1 counts that element's sites, in the structure's order.", "The formation energy is relative to graphite, H₂ molecules, O₂ molecules and Cl₂ molecules.", "Our list of phases has no other structure of this formula, so none was compared.", "In a crystal of molecules, the gap in r²SCAN+rVV10 was typically 35 to 45% narrower than by G₀W₀ in our tests."], "values": {"formation_energy_eV_per_atom": -0.709, "energy_above_hull_meV_per_atom": 213, "cohesive_energy_eV_per_atom": 4.92, "band_gap_eV": 3.85, "gap_is_direct": false, "least_direct_gap_eV": 3.95, "density_g_per_cm3": 1.76, "volume_Å3_per_atom": 11.81, "magnetic_order": "none", "covalent_groups_of_non_metals_per_formula_unit": {"C4H3ClO4": 1}, "dimensions_of_bonding": 0, "is_polar": false, "nearest_neighbours_Å": {"H–O": 1.0, "C–H": 1.08, "C–O": 1.22, "C–C": 1.33, "C–Cl": 1.71}, "neighbours": {"C1": "1 H at 1.08 Å and 2 C at 1.33 and 1.46 Å (C–C–C 121°)", "C2": "2 C at 1.33 and 1.51 Å (125° apart) and 1 Cl at 1.71 Å", "C3 and C4": "2 O at 1.22 to 1.31 Å (124 to 127° apart) and 1 C at 1.46 to 1.51 Å", "H1": "1 C at 1.08 Å", "H2 and H3": "1 O at 1.00 to 1.02 Å, facing 1 O at 1.53 to 1.61 Å (O–H···O 171 to 177°)", "O1 and O2": "1 H at 1.00 to 1.02 Å and 1 C at 1.30 to 1.31 Å", "O3 and O4": "1 C at 1.22 to 1.23 Å", "Cl": "1 C at 1.71 Å"}, "lowest_mixture_of_other_formulas": [{"formula": "(H3O)Cl", "space_group": "R3m", "share_of_atoms": 0.417, "formation_energy_eV_per_atom": -0.969, "structure_is_from": "the Materials Project"}, {"formula": "CO2", "space_group": "Pa-3", "share_of_atoms": 0.375, "formation_energy_eV_per_atom": -1.384, "structure_is_from": "the Materials Project"}, {"formula": "C", "share_of_atoms": 0.208}], "energy_above_that_mixture_meV_per_atom": 213}, "measured": ["Measured at 180 K: a = 7.558 Å, b = 4.982 Å, c = 16.015 Å and β = 92.39° (Wong et al., The journal of physical chemistry. A, 2006; COD 1505723). The relaxed volume is 5.9% smaller. In the measured cell, the relaxed fractional coordinates put every atom but H within 0.10 Å of its measured place, and every H within 0.20 Å. A measured place of H is often rough, above all where it was found with X-rays, which hardly see H and put it too near the atom that it is bonded to.", "Measured: volume 12.55 Å³/atom (180 K, diffraction)."], "structure": {"cell": {"a": 7.571, "b": 4.903, "c": 15.285, "beta": 92.56}, "sites": [["C", "4e", 0.1302, 0.2155, 0.0662], ["C", "4e", 0.1312, 0.0427, 0.1336], ["C", "4e", 0.2933, 0.5389, 0.6881], ["C", "4e", 0.295, 0.1693, 0.5362], ["H", "4e", 0.0063, 0.2232, 0.534], ["H", "4e", 0.3874, 0.6143, 0.9637], ["H", "4e", 0.4576, 0.6648, 0.2059], ["O", "4e", 0.27, 0.5301, 0.9799], ["O", "4e", 0.3497, 0.7184, 0.1692], ["O", "4e", 0.3525, 0.1105, 0.2463], ["O", "4e", 0.4415, 0.2452, 0.0622], ["Cl", "4e", 0.0598, 0.0993, 0.8314]], "relaxed_in": "r²SCAN+rVV10", "before_relaxation": {"source": "a measured one from the Crystallography Open Database", "space_group": "P2_1/c", "cell": {"a": 7.558, "b": 4.982, "c": 16.015, "beta": 92.39}, "sites": [["C", "4e", 0.1307, 0.2147, 0.0699], ["C", "4e", 0.1323, 0.047, 0.1341], ["C", "4e", 0.2941, 0.5334, 0.6871], ["C", "4e", 0.2945, 0.1682, 0.5389], ["H", "4e", 0.0204, 0.239, 0.543], ["H", "4e", 0.368, 0.597, 0.9697], ["H", "4e", 0.444, 0.676, 0.2017], ["O", "4e", 0.2688, 0.5257, 0.9858], ["O", "4e", 0.3492, 0.7251, 0.1694], ["O", "4e", 0.3546, 0.1116, 0.2415], ["O", "4e", 0.4423, 0.2454, 0.063], ["Cl", "4e", 0.0599, 0.0939, 0.8319]]}}, "notes_on_the_results": {"notes": ["DFT reaches this structure both by itself and after a learned potential has taken the relaxation's first steps. No distortion of lower symmetry was looked for, except any that an order of spins or orbitals brings, so the crystal may be unstable against one.", "Its volume ends 6% smaller than in the measured structure from which it began. The calculation leaves out thermal and zero-point expansion.", "The strongest bonds, judged by their lengths, form separate C₄H₃O₄Cl groups, and the shortest contact between those is H–O at 1.53 Å. Between atoms other than H it is O–O at 2.55 Å.", "The relaxed crystal is itself among the listed phases, and the Materials Project or the COD lists a sample in its space group.", "No moments survive from a start with parallel spins.", "The band gap is indirect, from a point near k = (0.06, 0.44, −0.01) to a point near k = (0.34, 0.01, 0.25). The least direct gap lies at a point near k = (0, 0.38, 0). Here k is in the reciprocal axes of the conventional cell."]}, "run_times": {"relaxation_and_ground_state": ["The learned potential PET-MAD, first guess at the structure, which DFT may not use (48 atoms): 11 s on 4 vCPUs (Intel Xeon).", "r²SCAN+rVV10 single point, 2 runs (48 atoms, 18 k-points, spin-polarised): 10 to 18 s each on 16 vCPUs (Intel Xeon).", "r²SCAN+rVV10 relaxation, 4 runs (48 atoms): from 19 s (72 k-points, 2 steps) to 46 s (18 k-points, 14 steps) on 16 vCPUs (Intel Xeon), summing to 1.9 min.", "r²SCAN+rVV10 single point with band energies, 3 runs (48 atoms, 18 k-points): from 16 s (bands at 15 k-points) to 17 s (bands at 39 k-points) on 16 vCPUs (Intel Xeon), summing to 50 s.", "Together these used 52 vCPU-minutes."]}}